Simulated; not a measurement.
{"formula": "Cs3Tb2DyS6", "space_group": "C2/m", "property": "point defect", "of": {"defect": "Ba on Cs's site", "site": ["Cs", "4g", 0, 0.3331, 0]}, "method": {"name": "HSE06 supercell at one k-point, with the atoms held where r²SCAN+rVV10 left them after a search in PBEsol, and corrected for its size", "program": "VASP 6.6.1, with our DFT code for the band gap and the permittivities, and pydefect 0.10.1 for the correction"}, "notes": ["Charges from +1 to −1 were calculated, in a supercell of 48 atoms whose images lie 11.7 Å apart. There, at one mean-value k-point, away from Γ, VASP relaxed eleven defect structures with PBEsol, and then, with r²SCAN+rVV10, the best at each charge that the defect held. A relaxation stops, often at its first step in the second functional, once it is predicted to gain under 4 meV more in the first or 8 meV in the second, and that gain is counted. One that runs out of steps may have up to 50 meV left. The size correction (after Kumagai and Oba) uses a static permittivity of 8.8 to 13.4 by axis. Of two sites it is on the one that is lowest at a charge of +1, by 0.00 eV in PBEsol. Its other charges were started only there, and on another site its levels may differ.", "Only the nearest neighbours are listed, so longer bonds may be left out.", "The remaining notes are on the crystal's structure and ground state.", "Tb and Dy are calculated as trivalent, with their 4f electrons held in the core, so those moments and levels are left out. Their PAW files are pslibrary's, regenerated with an added f projector that was set by agreement with VASP.", "The gap in r²SCAN+rVV10 is usually too narrow, but the 4f levels that are left out, above all Pr's and Tb's, can really lie inside a wide gap, and make the real one narrower still."], "caution": "Some of these results are doubtful; see the notes after them.", "values": {"host_band_gap_eV": 2.99, "stable_charges": [1, 0], "transition_levels": [{"charges": "+1/0", "above_valence_band_eV": 2.95, "below_conduction_band_eV": 0.05, "kind": "shallow donor"}]}, "structure": {"cell": {"a": 7.043, "b": 12.2, "c": 8.36, "beta": 106.31}, "sites": [["Cs", "2a", 0, 0, 0], ["Cs", "4g", 0, 0.3331, 0], ["Tb", "4h", 0, 0.1666, 0.5], ["Dy", "2d", 0, 0.5, 0.5], ["S", "4i", 0.2291, 0, 0.6835], ["S", "8j", 0.2271, 0.334, 0.6833]], "relaxed_in": "r²SCAN+rVV10", "starting_structure": "a calculated one from the Alexandria database"}, "ground_state": {"method": "r²SCAN+rVV10", "program": "our DFT code", "energy_above_hull_meV_per_atom": 3, "magnetic_order_without_4f_moments": "none"}, "notes_on_the_results": {"notes": ["VASP then ran HSE06 on two of the defect's structures and on the perfect cell, with the atoms held. Those are the states that were stable in r²SCAN or might become so, and the hybrid hasn't tested any other charge. The valence-band top is the perfect cell's highest level, moved by r²SCAN's step from its k-point to the true top, and the gap of 3.0 eV is HSE06's by our DFT code. The 4f electrons of Tb and Dy are held in the core, so any band edge, level or trapping that they would bring is left out.", "As the Fermi level rises through the gap, the defect's charge goes from +1 to 0. (+1/0) is shallow: no deeper state of its electron was found, and a hydrogen-like model with a calculated band mass of 0.46 free-electron masses binds it by roughly 0.046 eV. No negative state was found to be stable in the gap.", "Counting from the valence-band top, the study from r²SCAN+rVV10's energies, in the same gap, has (+1/0) shallow, about 0.046 eV from the conduction-band bottom by a hydrogen-like model.", "At a charge of +1, it has 6 S at 3.30 Å and 6 Cs at 4.16 to 4.20 Å, where Cs had 6 S at 3.46 Å and 6 Cs at 4.07 Å.", "In HSE06 some of the charge is in a band at a charge of 0, so that state is left out.", "At a charge of −1 the extra electrons spread widely from each of the search's usual starting structures that settled in PBEsol, whose conduction band lies too low. So four distorted starting structures were relaxed again at a k-point where that band lies 0.34 eV higher. None gave a settled structure with those electrons localised in the gap. A DX centre isn't ruled out.", "These further numbers aren't settled. A state at a charge of 0 isn't counted, since some of the charge is in a band. If it is counted, then by HSE06's own states, at +1 and 0, (+1/0) lies 0.00 eV below the conduction-band bottom. The energy of so spread an electron depends on the cell. At its one k-point, the perfect crystal's lowest empty level lies 0.28 eV above the conduction-band bottom, and the electron gains up to 0.09 eV by exchange with itself.", "A shallow level's depth isn't the hybrid's own, since the model takes its mass and permittivity from the study in r²SCAN. HSE06 often makes so wide a gap too narrow, by a few tenths of an eV or, in the widest, by over 2 eV, so levels may lie further from one edge or both than is given, and one just inside the true gap may be missed."], "on_the_method": {"known_error": "Twenty donors' levels were 0.13 eV from measured ones on average, but the eight deeper than 0.1 eV were 0.3 off and the worst 1.2."}}, "run_times": {"this_property": ["Our DFT code, r²SCAN single point, 2 runs (12 atoms): 14 s (30 k-points) and 31 s (108 k-points) on 4 vCPUs (Intel Xeon).", "Our DFT code, r²SCAN single point with band energies, 2 runs (12 atoms, 30 k-points): 10 s (bands at 51 k-points) and 17 s (bands at 77 k-points) on 16 vCPUs (Intel Xeon).", "Our DFT code, r²SCAN single point with band energies, 2 runs (12 atoms): 23 s (4×4×4 k-mesh, bands at 4 k-points) and 28 s (30 k-points, bands at 36 k-points) on 4 vCPUs (Intel Xeon).", "Our DFT code, HSE06 single point with band energies (12 atoms, 30 k-points, bands at 3 k-points): 3.1 min on 16 vCPUs (Intel Xeon).", "Our DFT code, r²SCAN DFPT Γ-point phonons, permittivity and Born charges with their ground state (12 atoms, 48 k-points, 4×4×4 k-mesh for the field's response in a reduced basis, 288-point k-mesh for the sum of the electric susceptibility): 9.8 min on 16 vCPUs (Intel Xeon).", "pydefect, finite-size charge corrections, 11 runs: 1 to 3 s each on 4 vCPUs (AMD EPYC), summing to 13 s.", "Its runs, timed or not, include those on the perfect crystal, and the semilocal search for the defect's structures."]}}